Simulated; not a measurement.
{"formula": "AgV2S4", "space_group": "C2/m", "property": "magnetic moments under pressure", "method": {"name": "r²SCAN, from cells of slightly less and more volume with the shape and atoms relaxed, at 0 K", "program": "dft", "known_error": "In our tests of r²SCAN on three strongly magnetic metals, the net moment's fall with pressure was within 12% of the measured one in two of them, but three times too small in YFe₂, and in 29 crystals whose d ln m/d ln V was 1 or more, another meta-GGA found no magnetic order in half, and typically differed by a factor of two in the rest."}, "notes": ["The remaining notes are on the crystal's structure and ground state.", "Without a U, r²SCAN can turn an insulating sulfide or selenide with moments into a metal, as r²SCAN did GaV₄S₈ in our tests, though most such metals had no gap in HSE06 either.", "r²SCAN can give a metal moments that are too large, or that the real one lacks, and can choose the wrong order."], "caution": "The crystal's structure or ground state is in some doubt; see the notes after the results.", "structure": {"cell": {"a": 13.853, "b": 3.364, "c": 5.947, "beta": 113.06}, "sites": [["Ag", "2a", 0, 0, 0], ["V", "4i", 0.2516, 0, 0.2834], ["S", "4i", 0.1327, 0, 0.4756], ["S", "4i", 0.3483, 0, 0.0106]], "relaxed_in": "r²SCAN", "starting_structure": "a calculated one from the Open Quantum Materials Database"}, "values": {"log_moment_slope_with_log_volume": 0.4, "hydrostatic_bulk_modulus_GPa": 62.7}, "ground_state": {"method": "r²SCAN", "program": "dft", "energy_above_hull_meV_per_atom": 21, "magnetic_order": "ferromagnetic", "kind_of_order_is_decided_in_this_method": false}, "notes_on_the_results": {"notes": ["With 2% less and more volume (steps of 0.02 in ln V), and the shape and atoms relaxed, in the same magnetic order, the pressure changes by +1.32 and −1.18 GPa, which is a bulk modulus of 62.7 GPa. Each 1% of volume changes a by 0.52%, b by 0.19% and c by 0.25%, and the angles too.", "The integral of the spin density's size, which is 0.57 μB per atom, changes by −0.82% when squeezed and by +0.79% when stretched, so d ln m/d ln V is 0.40. The net moment doesn't change.", "The remaining notes are on the crystal's structure and ground state.", "The magnetic order is undecided, since the lowest states are too close to rank with confidence."]}, "run_times": {"this_property": ["r²SCAN relaxation in a fixed cell, 9 runs (7 atoms, 800 k-points, spin-polarised): from 21 s (2 steps) to 41 s (5 steps) on 16 vCPUs (AMD EPYC), summing to 4.7 min."]}}